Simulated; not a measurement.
{"formula": "CaFe3Si2", "space_group": "P6_3/mmc", "property": "optical response and colour of a metal", "method": {"name": "r²SCAN", "program": "dft", "known_error": "In our tests on 21 metals, its reflectance near 633 nm missed the measured one by 4 percentage points in the median, but by 19 to 28 in copper, TiN and AuAl₂, and in an earlier test by 38 in VN."}, "notes": ["The spectrum is that of independent particles, without local fields or spin–orbit coupling. The free electrons' damping isn't calculated, but taken as 0.1 eV. The transitions between bands are smeared by 0.1 eV, and their lifetimes, which would smooth peaks and dips, are left out.", "A reflectance is a flat surface's at normal incidence, and the colour is that of its mirror reflection in daylight. They and ε are means over polarisations. The film is free-standing and has that mean ε, and the sunlight is AM1.5G. The sphere is far smaller than the wavelength, and a value for a range is a mean over photon energy.", "These are the figures of the magnetic order that is given, and can change much with that order. The plasma energy and colour can be far off if the moments are false.", "The lowest plasmon is taken as the first energy at which ε₁ rises through zero with an ε₂ under 2, or under 5 if that zero is sharp. The strongest peak of energy loss can lie far higher. Over 8 eV ε₁ often grazes zero, so the plasmon can be many eV wide, and another zero could have counted. Its energy hasn't been tested against measurement.", "The remaining notes are on the crystal's structure and ground state.", "r²SCAN puts the magnetic metals Cr, Fe and Co too low in energy beside many of their compounds, so one that has been made can seem unstable, most of all where that element is among its competing phases.", "r²SCAN can give a metal moments that are too large, or that the real one lacks, and can choose the wrong order."], "caution": "The crystal's structure or ground state is in some doubt; see the notes after the results.", "values": {"unscreened_plasma_energy_of_free_electrons_eV": 4.46, "least_unscreened_plasma_energy_over_polarisations_eV": 1.64, "polarisation_of_plasmon_and_onset": "across c", "lowest_plasmon_eV": 16.57, "interband_onset_eV": null, "reflectance_percent": {"450 nm": 44, "550 nm": 48, "633 nm": 57, "650 nm": 59}, "permittivity_at_633_nm": {"ε1": -4.6, "ε2": 12}, "interband_ε2": {"0.5 eV": 43, "0.75 eV": 19, "1 eV": 19, "1.25 eV": 20, "1.5 eV": 17, "2 eV": 11, "3 eV": 9.8, "5 eV": 5.7}, "plasmonic_quality_−ε1/ε2_at_633_nm": 0.37, "colour_CIELAB": {"L*": 76, "a*": 5, "b*": 6, "C*": 8}, "sunlight_absorbed_by_an_opaque_piece_percent": 45, "daylight_through_a_10_nm_film_percent": 38, "width_of_hyperbolic_range_eV": 0.0, "absorption_of_a_small_sphere_in_water_um2_per_um3": {"400 to 700 nm": 21, "700 to 1350 nm": 5.7}, "mean_interband_ε2_from_800_to_2500_nm": 21}, "structure": {"cell": {"a": 3.957, "c": 13.901}, "sites": [["Ca", "2b", 0, 0, 0.25], ["Fe", "2a", 0, 0, 0], ["Fe", "4f", "1/3", "2/3", 0.068], ["Si", "4f", "1/3", "2/3", 0.6001]], "relaxed_in": "r²SCAN", "starting_structure": "a calculated one from the Alexandria database"}, "ground_state": {"method": "r²SCAN", "program": "dft", "energy_above_hull_meV_per_atom": 16, "magnetic_order": "ferromagnetic", "kind_of_order_is_decided_in_this_method": false}, "notes_on_the_results": {"notes": ["The free electrons' plasma energy is 4.46 eV (5.3 across c and 1.6 along c). The plasmon is given for light polarised across c, where the crystal conducts best. That polarisation's ε₁ first rises through zero at 3.45 eV, but with an ε₂ of 8.0 that is too damped to count as a plasmon. The lowest zero that is sharp, or has little loss, is the plasmon at 16.57 eV.", "For light polarised across c, the ε₂ of the transitions between bands is already over 1 at 0.3 eV, the lowest energy that is looked at, so no onset is given. A clear window, in which it stays under 1 just above the plasmon, is looked for only where the plasmon lies under 5 eV.", "At 633 nm, by axis, ε is −9.8 + 12i across c and 5.8 + 12i along c. Depending on the polarisation, it reflects 66% across c and 40% along c, a contrast of 26 points.", "The absorption of a small sphere of it in water has no strong, clear peak between 0.5 and 5 eV, but rises to 62 μm² per μm³ by 5 eV. The sphere's plasmon needs ε₁ near −3.5 and a small ε₂.", "From 0.59 eV to 3.44 eV, ε₁ is negative for one polarisation and positive for another, and that is the widest of several such stretches. But to count as hyperbolic it has to be larger in size than ε₂ in both, and no such range is 0.05 eV wide. Within that stretch it comes nearest at 0.88 eV, where ε is −25 + 25i across c and 12 + 12i along c.", "The remaining notes are on the crystal's structure and ground state.", "The magnetic order is undecided, since the lowest states are too close to rank with confidence."]}, "run_times": {"this_property": ["r²SCAN single point with independent-particle optics (12 atoms, 676 k-points, 173 bands, k·p interpolation between the k-points, spin-polarised): 91 s on 16 vCPUs (AMD EPYC)."]}}